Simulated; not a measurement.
{"material": "β-Al₀.₅Ga₁.₅O₃/β-Al₁.₂₅Ga₀.₇₅O₃ on β-Al₀.₂₅Ga₁.₇₅O₃(−201)", "family": "junctions of β-Ga₂O₃'s alloys", "design": {"substrate": "beta-Al0.25Ga1.75O3", "face": "-201", "first": "beta-Al0.5Ga1.5O3", "second": "beta-Al1.25Ga0.75O3"}, "junction": "β-Al₀.₅Ga₁.₅O₃/β-Al₁.₂₅Ga₀.₇₅O₃ on β-Al₀.₂₅Ga₁.₇₅O₃(−201)", "structure": "β-gallia", "substrate": "β-Al₀.₂₅Ga₁.₇₅O₃", "face": "(−201)", "method": {"program": "dft", "version": "0.2.0 for most permittivities and relaxations of superlattices", "settings": "PAW at 520 eV. Each layer is relaxed in r²SCAN as a strained bulk crystal. Its band edges are those of a dielectric-dependent hybrid, which is PBE0 with its share of exact exchange set once to the inverse of the layer's electronic permittivity in r²SCAN. r²SCAN adds the shifts from a finer k-mesh and from spin–orbit coupling. The potentials at the atoms of an r²SCAN superlattice line up the two layers, whose middles are held while the interfaces relax, and the barriers are the mean of its two interfaces'."}, "check_against_measurements": {"summary": "The barrier for electrons was compared with 10 measured junctions of β-(Al,Ga)₂O₃ on β-Ga₂O₃ (Bhuiyan et al., 2020, 2021 and 2023; Wakabayashi et al., 2018), each a valence offset from photoemission plus measured gaps, with up to 52% Al, which was rounded to eighths. Its mean error was 0.07 eV in a value and 0.12 eV in a change between two junctions, but nine of the ten come from one laboratory and are uncertain by 0.15 to 0.2 eV, and four are on (100), which isn't offered here since its calculated value depends by up to 0.2 eV on where the alloy's cell is cut. The barrier for holes, on which the type of alignment rests, failed its check, and the face's effect, alloys with In or more Al, other substrates and the gaps are unchecked.", "properties": {"barrier for electrons": {"bar": "met", "least_change_taken_as_resolved": "0.2 eV"}}, "failed": {"barrier for holes": "an error in a change of 0.133 eV, against a bar of 0.06 and 0.125 for predicting no change"}}, "warnings": "An alloy is one small ordered cell, the interfaces are undoped, and the atoms don't vibrate. Whether a layer could be grown, or would relax its strain, separate or take another structure, is untested.", "definitions": "The barrier for electrons is the second layer's conduction edge less the first's, and that for holes is the first's valence edge less the second's. Of the four methods, the last is the result, and the only one that the check against measurements speaks of. The substrate only sets the lattice in the plane. Strain is positive under tension, against a lattice that in an alloy is interpolated linearly between calculated ones.", "barriers_from_the_first_layer_into_the_second_eV": {"r²SCAN": {"electrons": 0.653, "holes": 0.05}, "HSE06": {"electrons": 0.61, "holes": 0.079}, "dielectric-dependent hybrid": {"electrons": 0.705, "holes": 0.248}, "that hybrid with spin–orbit coupling": {"electrons": 0.705, "holes": 0.248}}, "calculated_alignment": "straddling (type I)", "layers": [{"material": "β-Al₀.₅Ga₁.₅O₃", "is_an_ordered_model_of_an_alloy": true, "strains_along_the_cell_vectors_in_the_plane_percent": [0.47, 0.53], "principal_strains_in_the_plane_percent": [0.47, 0.53], "strain_along_the_growth_percent": -0.4, "mean_bonds_A": {"Al–O": 1.946, "Ga–O": 1.995, "Ga–O in tetrahedra": 1.846}, "electronic_permittivity_r2scan": 3.56, "share_of_exact_exchange": 0.281, "orbitals_of_the_edges_r2scan": {"valence": {"O 2p": 0.984, "Ga 3d": 0.011}, "conduction": {"O 2s": 0.306, "O 2p": 0.045, "Al 3s": 0.076, "Ga 4s": 0.561, "Ga 4p": 0.01}}, "gap_eV": {"r²SCAN": 3.309, "HSE06": 4.439, "dielectric-dependent hybrid": 5.488, "that hybrid with spin–orbit coupling": 5.489}, "structure_before_relaxing_A": {"symbols": ["O", "O", "O", "O", "O", "O", "O", "O", "O", "O", "O", "O", "Al", "Ga", "Al", "Ga", "Ga", "Ga", "Ga", "Ga"], "cell": [[14.667511, 0.0, 0.0], [0.0, 3.023, 0.0], [3.388109, 0.0, 4.637953]], "positions": [[3.272699, 0.0, 1.006436], [10.606455, 1.5115, 1.006436], [12.992756, 0.0, 1.02035], [5.659, 1.5115, 1.02035], [8.172934, 0.0, 1.229057], [15.50669, 1.5115, 1.229057], [9.882686, 0.0, 3.408895], [2.54893, 1.5115, 3.408895], [5.062864, 0.0, 3.617603], [12.39662, 1.5115, 3.617603], [14.782921, 0.0, 3.631517], [7.449165, 1.5115, 3.631517], [5.007283, 0.0, 0.027828], [12.341038, 1.5115, 0.027828], [13.048338, 0.0, 4.610125], [5.714582, 1.5115, 4.610125], [14.651857, 0.0, 1.785612], [7.318102, 1.5115, 1.785612], [3.403763, 0.0, 2.852341], [10.737519, 1.5115, 2.852341]]}, "structure_after_relaxing_A": {"symbols": ["O", "O", "O", "O", "O", "O", "O", "O", "O", "O", "O", "O", "Al", "Ga", "Al", "Ga", "Ga", "Ga", "Ga", "Ga"], "cell": [[14.667511, 0.0, 0.0], [0.0, 3.023, 0.0], [3.42364, 0.0, 4.633536]], "positions": [[3.358761, 0.0, 0.983705], [10.56439, 1.5115, 1.004663], [12.983144, -0.0, 1.029879], [5.68288, 1.5115, 0.956426], [8.214819, 0.0, 1.189489], [15.529288, 1.5115, 1.220658], [9.876333, -0.0, 3.444047], [2.561864, 1.5115, 3.412878], [5.108007, 0.0, 3.603657], [12.408271, 1.5115, 3.67711], [14.73239, -0.0, 3.649831], [7.526762, 1.5115, 3.628873], [5.031302, 0.0, 0.003253], [12.30762, 1.5115, 0.022246], [13.059849, -0.0, 4.630283], [5.783532, 1.5115, 4.61129], [14.649909, -0.0, 1.788234], [7.335854, 1.5115, 1.76239], [3.441243, 0.0, 2.845302], [10.755298, 1.5115, 2.871146]]}}, {"material": "β-Al₁.₂₅Ga₀.₇₅O₃", "is_an_ordered_model_of_an_alloy": true, "strains_along_the_cell_vectors_in_the_plane_percent": [1.91, 2.2], "principal_strains_in_the_plane_percent": [1.91, 2.2], "strain_along_the_growth_percent": -1.34, "mean_bonds_A": {"Al–O": 1.953, "Al–O in tetrahedra": 1.795, "Ga–O in tetrahedra": 1.848}, "electronic_permittivity_r2scan": 3.28, "share_of_exact_exchange": 0.305, "orbitals_of_the_edges_r2scan": {"valence": {"O 2p": 0.984, "Ga 3d": 0.008}, "conduction": {"O 2s": 0.306, "O 2p": 0.061, "Al 3s": 0.252, "Ga 4s": 0.373}}, "gap_eV": {"r²SCAN": 4.012, "HSE06": 5.128, "dielectric-dependent hybrid": 6.441, "that hybrid with spin–orbit coupling": 6.442}, "structure_before_relaxing_A": {"symbols": ["O", "O", "O", "O", "O", "O", "O", "O", "O", "O", "O", "O", "Al", "Al", "Al", "Al", "Al", "Ga", "Ga", "Ga"], "cell": [[14.667511, 0.0, 0.0], [0.0, 3.023, 0.0], [3.316208, 0.0, 4.538628]], "positions": [[3.257097, 0.0, 0.984882], [10.590852, 1.5115, 0.984882], [12.976938, 0.0, 0.998498], [5.643182, 1.5115, 0.998498], [8.153881, 0.0, 1.202736], [15.487636, 1.5115, 1.202736], [9.829839, 0.0, 3.335892], [2.496083, 1.5115, 3.335892], [5.006782, 0.0, 3.54013], [12.340537, 1.5115, 3.54013], [14.726623, 0.0, 3.553746], [7.392867, 1.5115, 3.553746], [5.006851, 0.0, 0.027232], [12.340607, 1.5115, 0.027232], [12.976868, 0.0, 4.511396], [5.643113, 1.5115, 4.511396], [14.624175, 0.0, 1.747372], [7.29042, 1.5115, 1.747372], [3.359544, 0.0, 2.791256], [10.6933, 1.5115, 2.791256]]}, "structure_after_relaxing_A": {"symbols": ["O", "O", "O", "O", "O", "O", "O", "O", "O", "O", "O", "O", "Al", "Al", "Al", "Al", "Al", "Ga", "Ga", "Ga"], "cell": [[14.667511, 0.0, 0.0], [0.0, 3.023, 0.0], [3.429805, 0.0, 4.532669]], "positions": [[3.286886, -0.0, 0.97137], [10.667602, 1.5115, 0.953561], [13.067551, -0.0, 0.943378], [5.649678, 1.5115, 0.95613], [8.242048, -0.0, 1.15119], [15.493548, 1.5115, 1.196617], [9.860456, 0.0, 3.373321], [2.528651, 1.5115, 3.353487], [5.087055, 0.0, 3.613394], [12.442256, 1.5115, 3.575668], [14.795859, -0.0, 3.517181], [7.443719, 1.5115, 3.573374], [4.970478, -0.0, 0.013348], [12.348059, 1.5115, 0.018943], [13.132461, -0.0, 4.495663], [5.749247, 1.5115, 4.549069], [14.678082, -0.0, 1.71066], [7.333993, 1.5115, 1.703516], [3.430552, 0.0, 2.832492], [10.764982, 1.5115, 2.824322]]}}], "superlattice": {"thicknesses_A": {"β-Al₀.₅Ga₁.₅O₃": 13.9, "β-Al₁.₂₅Ga₀.₇₅O₃": 13.6}, "atoms_held": [1, 4, 7, 10, 13, 16, 19, 22, 25, 28, 31, 34, 37, 40, 43, 46, 49, 52, 55, 58, 61, 64, 67, 70, 73, 76, 79, 82, 85, 88, 91, 94, 97, 100, 103, 106, 109, 112, 115, 118], "structure_before_relaxing_A": {"symbols": ["O", "O", "O", "O", "O", "O", "O", "O", "O", "O", "O", "O", "O", "O", "O", "O", "O", "O", "O", "O", "O", "O", "O", "O", "O", "O", "O", "O", "O", "O", "O", "O", "O", "O", "O", "O", "Al", "Al", "Al", "Ga", "Ga", "Ga", "Al", "Al", "Al", "Ga", "Ga", "Ga", "Ga", "Ga", "Ga", "Ga", "Ga", "Ga", "Ga", "Ga", "Ga", "Ga", "Ga", "Ga", "O", "O", "O", "O", "O", "O", "O", "O", "O", "O", "O", "O", "O", "O", "O", "O", "O", "O", "O", "O", "O", "O", "O", "O", "O", "O", "O", "O", "O", "O", "O", "O", "O", "O", "O", "O", "Al", "Al", "Al", "Al", "Al", "Al", "Al", "Al", "Al", "Al", "Al", "Al", "Al", "Al", "Al", "Ga", "Ga", "Ga", "Ga", "Ga", "Ga", "Ga", "Ga", "Ga"], "cell": [[14.667511, 0.0, 0.0], [0.0, 3.023, 0.0], [5.892824, 0.0, 27.498615]], "positions": [[3.358761, 0.0, 0.983705], [6.782401, 0.0, 5.617241], [10.206041, 0.0, 10.250777], [10.56439, 1.5115, 1.004663], [13.98803, 1.5115, 5.638199], [2.744159, 1.5115, 10.271735], [12.983144, 0.0, 1.029879], [1.739273, 0.0, 5.663415], [5.162913, 0.0, 10.296951], [5.68288, 1.5115, 0.956426], [9.10652, 1.5115, 5.589962], [12.53016, 1.5115, 10.223498], [8.214819, 0.0, 1.189489], [11.638459, 0.0, 5.823025], [15.062099, 0.0, 10.456561], [0.861777, 1.5115, 1.220658], [4.285417, 1.5115, 5.854194], [7.709057, 1.5115, 10.48773], [9.876333, 0.0, 3.444047], [13.299973, 0.0, 8.077583], [16.723613, 0.0, 12.711119], [2.561864, 1.5115, 3.412878], [5.985504, 1.5115, 8.046414], [9.409144, 1.5115, 12.67995], [5.108007, 0.0, 3.603657], [8.531647, 0.0, 8.237193], [11.955287, 0.0, 12.870729], [12.408271, 1.5115, 3.67711], [15.831911, 1.5115, 8.310646], [4.58804, 1.5115, 12.944182], [14.73239, 0.0, 3.649831], [3.488519, 0.0, 8.283367], [6.912159, 0.0, 12.916903], [7.526762, 1.5115, 3.628873], [10.950402, 1.5115, 8.262409], [14.374042, 1.5115, 12.895945], [5.031302, 0.0, 0.003253], [8.454942, 0.0, 4.636789], [11.878582, 0.0, 9.270325], [12.30762, 1.5115, 0.022246], [1.063749, 1.5115, 4.655782], [4.487389, 1.5115, 9.289318], [13.059849, 0.0, 4.630283], [16.483489, 0.0, 9.263819], [5.239618, 0.0, 13.897355], [5.783532, 1.5115, 4.61129], [9.207172, 1.5115, 9.244826], [12.630812, 1.5115, 13.878362], [14.649909, 0.0, 1.788234], [3.406038, 0.0, 6.42177], [6.829678, 0.0, 11.055306], [7.335854, 1.5115, 1.76239], [10.759494, 1.5115, 6.395926], [14.183134, 1.5115, 11.029462], [3.441243, 0.0, 2.845302], [6.864883, 0.0, 7.478838], [10.288523, 0.0, 12.112374], [10.755298, 1.5115, 2.871146], [14.178938, 1.5115, 7.504682], [2.935067, 1.5115, 12.138218], [13.557806, 0.0, 14.871978], [16.987611, 0.0, 19.404647], [5.749905, 0.0, 23.937316], [6.271011, 1.5115, 14.854169], [9.700816, 1.5115, 19.386838], [13.130621, 1.5115, 23.919507], [8.67096, 0.0, 14.843986], [12.100765, 0.0, 19.376655], [15.53057, 0.0, 23.909324], [15.920598, 1.5115, 14.856738], [4.682892, 1.5115, 19.389407], [8.112697, 1.5115, 23.922076], [3.845457, 0.0, 15.051798], [7.275262, 0.0, 19.584467], [10.705067, 0.0, 24.117136], [11.096957, 1.5115, 15.097225], [14.526762, 1.5115, 19.629894], [17.956567, 1.5115, 24.162563], [5.463865, 0.0, 17.273929], [8.89367, 0.0, 21.806598], [12.323475, 0.0, 26.339267], [12.799571, 1.5115, 17.254095], [16.229376, 1.5115, 21.786764], [19.659181, 1.5115, 26.319433], [15.357975, 0.0, 17.514002], [18.78778, 0.0, 22.046671], [7.550074, 0.0, 26.57934], [8.045665, 1.5115, 17.476276], [11.47547, 1.5115, 22.008945], [14.905275, 1.5115, 26.541614], [10.399268, 0.0, 17.417789], [13.829073, 0.0, 21.950458], [17.258878, 0.0, 26.483127], [17.714639, 1.5115, 17.473982], [6.476933, 1.5115, 22.006651], [9.906738, 1.5115, 26.53932], [15.241398, 0.0, 13.913956], [4.003692, 0.0, 18.446625], [7.433497, 0.0, 22.979294], [7.951468, 1.5115, 13.919551], [11.381273, 1.5115, 18.45222], [14.811078, 1.5115, 22.984889], [8.73587, 0.0, 18.396271], [12.165675, 0.0, 22.92894], [15.59548, 0.0, 27.461609], [16.020167, 1.5115, 18.449677], [19.449972, 1.5115, 22.982346], [2.319442, 1.5115, 0.0164], [10.281491, 0.0, 15.611268], [13.711296, 0.0, 20.143937], [17.141101, 0.0, 24.676606], [17.604913, 1.5115, 15.604124], [6.367207, 1.5115, 20.136793], [9.797012, 1.5115, 24.669462], [13.701472, 0.0, 16.7331], [17.131277, 0.0, 21.265769], [5.893571, 0.0, 25.798438], [6.368391, 1.5115, 16.72493], [9.798196, 1.5115, 21.257599], [13.228001, 1.5115, 25.790268]]}, "structure_after_relaxing_A": {"symbols": ["O", "O", "O", "O", "O", "O", "O", "O", "O", "O", "O", "O", "O", "O", "O", "O", "O", "O", "O", "O", "O", "O", "O", "O", "O", "O", "O", "O", "O", "O", "O", "O", "O", "O", "O", "O", "Al", "Al", "Al", "Ga", "Ga", "Ga", "Al", "Al", "Al", "Ga", "Ga", "Ga", "Ga", "Ga", "Ga", "Ga", "Ga", "Ga", "Ga", "Ga", "Ga", "Ga", "Ga", "Ga", "O", "O", "O", "O", "O", "O", "O", "O", "O", "O", "O", "O", "O", "O", "O", "O", "O", "O", "O", "O", "O", "O", "O", "O", "O", "O", "O", "O", "O", "O", "O", "O", "O", "O", "O", "O", "Al", "Al", "Al", "Al", "Al", "Al", "Al", "Al", "Al", "Al", "Al", "Al", "Al", "Al", "Al", "Ga", "Ga", "Ga", "Ga", "Ga", "Ga", "Ga", "Ga", "Ga"], "cell": [[14.667511, 0.0, 0.0], [0.0, 3.023, 0.0], [5.892824, 0.0, 27.498615]], "positions": [[3.315305, -0.0, 0.99423], [6.782401, 0.0, 5.617241], [10.199488, -0.0, 10.255729], [10.575989, 1.5115, 1.000102], [13.98803, 1.5115, 5.638199], [2.747665, 1.5115, 10.270995], [12.997994, 0.0, 1.02665], [1.739273, 0.0, 5.663415], [5.168355, 0.0, 10.304045], [5.664257, 1.5115, 0.983347], [9.10652, 1.5115, 5.589962], [12.527086, 1.5115, 10.219392], [8.21286, -0.0, 1.190244], [11.638459, 0.0, 5.823025], [15.063437, 0.0, 10.454795], [0.913356, 1.5115, 1.20808], [4.285417, 1.5115, 5.854194], [7.702651, 1.5115, 10.475469], [9.875347, -0.0, 3.437984], [13.299973, 0.0, 8.077583], [16.735053, 0.0, 12.706327], [2.565979, 1.5115, 3.425824], [5.985504, 1.5115, 8.046414], [9.347951, 1.5115, 12.679673], [5.109604, 0.0, 3.603983], [8.531647, 0.0, 8.237193], [11.907546, -0.0, 12.877172], [12.408196, 1.5115, 3.67902], [15.831911, 1.5115, 8.310646], [4.625278, 1.5115, 12.921998], [14.73639, 0.0, 3.638326], [3.488519, 0.0, 8.283367], [6.979012, 0.0, 12.929797], [7.527743, 1.5115, 3.631448], [10.950402, 1.5115, 8.262409], [14.352748, 1.5115, 12.881939], [4.99715, -0.0, 0.043074], [8.454942, 0.0, 4.636789], [11.874619, -0.0, 9.27153], [12.307996, 1.5115, 0.016124], [1.063749, 1.5115, 4.655782], [4.493277, 1.5115, 9.292841], [13.06171, 0.0, 4.62713], [16.483489, 0.0, 9.263819], [5.295866, 0.0, 13.864172], [5.783471, 1.5115, 4.61471], [9.207172, 1.5115, 9.244826], [12.585562, 1.5115, 13.881475], [14.679309, 0.0, 1.770317], [3.406038, 0.0, 6.42177], [6.839271, 0.0, 11.067412], [7.334338, 1.5115, 1.767838], [10.759494, 1.5115, 6.395926], [14.179644, 1.5115, 11.017294], [3.438958, -0.0, 2.855897], [6.864883, 0.0, 7.478838], [10.236519, -0.0, 12.120717], [10.758898, 1.5115, 2.872323], [14.178938, 1.5115, 7.504682], [2.953851, 1.5115, 12.134523], [13.605578, 0.0, 14.860555], [16.987611, 0.0, 19.404647], [5.754897, 0.0, 23.935351], [6.260722, 1.5115, 14.85992], [9.700816, 1.5115, 19.386838], [13.126617, 1.5115, 23.919714], [8.657178, -0.0, 14.845905], [12.100765, 0.0, 19.376655], [15.524191, -0.0, 23.902173], [15.942858, 1.5115, 14.828111], [4.682892, 1.5115, 19.389407], [8.114959, 1.5115, 23.926993], [3.850641, 0.0, 15.051191], [7.275262, 0.0, 19.584467], [10.702952, -0.0, 24.117961], [11.045124, 1.5115, 15.110999], [14.526762, 1.5115, 19.629894], [17.958547, 1.5115, 24.17176], [5.464997, 0.0, 17.280592], [8.89367, 0.0, 21.806598], [12.314749, -0.0, 26.342491], [12.796691, 1.5115, 17.242045], [16.229376, 1.5115, 21.786764], [19.72299, 1.5115, 26.325988], [15.357374, -0.0, 17.513395], [18.78778, 0.0, 22.046671], [7.59922, 0.0, 26.577485], [8.046115, 1.5115, 17.475726], [11.47547, 1.5115, 22.008945], [14.870399, 1.5115, 26.564224], [10.396124, -0.0, 17.427261], [13.829073, 0.0, 21.950458], [17.193752, -0.0, 26.470677], [17.714327, 1.5115, 17.471073], [6.476933, 1.5115, 22.006651], [9.931351, 1.5115, 26.553145], [15.279215, 0.0, 13.871716], [4.003692, 0.0, 18.446625], [7.437157, 0.0, 22.977724], [7.949571, 1.5115, 13.924343], [11.381273, 1.5115, 18.45222], [14.804964, 1.5115, 22.980758], [8.734918, -0.0, 18.399975], [12.165675, 0.0, 22.92894], [15.541, -0.0, 27.495992], [16.02044, 1.5115, 18.446428], [19.449972, 1.5115, 22.982346], [2.367796, 1.5115, 0.01664], [10.25246, -0.0, 15.626139], [13.711296, 0.0, 20.143937], [17.129576, -0.0, 24.666837], [17.60931, 1.5115, 15.598091], [6.367207, 1.5115, 20.136793], [9.800955, 1.5115, 24.682055], [13.704559, 0.0, 16.722924], [17.131277, 0.0, 21.265769], [5.947628, 0.0, 25.79198], [6.365667, 1.5115, 16.725264], [9.798196, 1.5115, 21.257599], [13.211619, 1.5115, 25.792538]]}}, "run_times": ["r²SCAN relaxation of a strained layer in the DFT code, 2 runs (20 atoms): 49 to 76 s each on 16 vCPUs (AMD EPYC).", "r²SCAN bands and permittivity of a strained layer in the DFT code, 2 runs (20 atoms): 136 to 259 s each on 16 vCPUs (AMD EPYC, Intel Xeon).", "r²SCAN, HSE06, dielectric-dependent hybrid and spin–orbit levels of a strained layer in the DFT code, 2 runs (20 atoms): 35 to 42 s each on 16 vCPUs (AMD EPYC).", "r²SCAN relaxation of the superlattice (120 atoms): 56 s on 16 vCPUs (AMD EPYC)."]}